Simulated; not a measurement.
{"formula": "MgNiSiO4", "space_group": "Pnma", "property": "lattice thermal conductivity", "of": {"temperature_K": 300}, "method": {"name": "the phonons' Boltzmann equation with three-phonon, four-phonon and isotope scattering but none by spins, and wave-like tunnelling between branches, on forces from r²SCAN+U", "program": "The DFT code, phono3py 4.13 and FourPhonon 1.3, with our own scripts for the force constants", "known_error": "In our test of r²SCAN near 300 K on 44 crystals that are bonded in three dimensions, it lay typically 13% above single crystals' measured values and 50% above polycrystals', and one in ten was off by a factor of 2. None of those was a metal or a magnet, or held hydrogen."}, "notes": ["The conductivity is a mean over directions, for the perfect lattice as it is at 0 K, whether or not that survives to this temperature.", "The force constants were fitted to the forces in 26 randomly displaced supercells, with Born charges found by perturbation theory with PBEsol+U, on the crystal as relaxed in that, with a U of 6.2 eV on Ni.", "The strongest bonds set the cubic forces' share, which says little of a loosely held atom.", "The carriers' medians are weighted by the heat that each mode carries, and that of the free path needn't be the product of the other two. These medians follow whichever modes still carry the heat, so more scattering can raise them.", "The carriers' speed along a direction is only its part that way, and the figures that name no direction are of the mean.", "Branches are counted from the lowest at each wavevector.", "The phonons' mesh has 189 wavevectors, and a listed mode's share of the heat is that of all its equivalent wavevectors together. The modes nearest Γ also stand for the longer waves that the mesh misses, so their shares, and those of the lowest frequencies, depend on the mesh.", "Tunnelling between branches is in the conductivity, and is left out of the shares of the heat and of the medians.", "The crystal is taken as perfectly ordered, and any mixing of its elements on one kind of site, as in a solid solution, would usually lower the conductivity, and greatly if their masses differ widely.", "An element's sites are numbered in the order in which the structure lists them.", "The heat capacity and the diffusivity too are the vibrations' alone.", "Wavevectors q are in the reciprocal axes of the conventional cell.", "The remaining notes are on the crystal's structure and ground state.", "In our tests on oxides of divalent Mn or Ni, the gap in r²SCAN with a U was mostly too narrow, by up to 1.8 eV.", "r²SCAN+U can choose the wrong magnetic order, or give one to a crystal that really has none."], "values": {"conductivity_W_per_m_K": 11, "conductivity_by_axis_W_per_m_K": {"a": 6.7, "b": 13, "c": 14}, "isotopically_pure_conductivity_W_per_m_K": 12, "conductivity_in_100_nm_grains_W_per_m_K": 7.1, "conductivity_by_axis_within_one_100_nm_grain_W_per_m_K": {"a": 4.1, "b": 8.5, "c": 8.7}, "frequency_below_which_heat_is_carried_in_100_nm_grains_cm-1": {"50%": 116, "90%": 263}, "percent_of_heat_by_the_lowest_three_branches_in_100_nm_grains": 54, "lattice_thermal_diffusivity_mm2_per_s": 4.1, "isochoric_heat_capacity_MJ_per_m3_K": 2.77, "heat_carriers": {"median_free_path_nm": 42, "median_speed_km_per_s": 4.2, "median_lifetime_ps": 9.1, "percent_of_heat_capacity_that_carries_half_the_heat": 0.87}, "heat_carriers_along_the_best_direction": {"median_speed_km_per_s": 3.2, "median_lifetime_ps": 9.2, "percent_of_heat_capacity_that_carries_half_the_heat": 0.47}, "heat_carriers_along_the_worst_direction": {"median_speed_km_per_s": 3.1, "median_lifetime_ps": 14, "percent_of_heat_capacity_that_carries_half_the_heat": 0.27}, "frequency_below_which_heat_is_carried_cm-1": {"50%": 89, "90%": 204}, "percent_of_heat_by_frequency_cm-1": {"0 to 100": 55, "100 to 150": 26, "150 to 200": 8, "200 to 250": 4, "250 to 300": 2, "over 300": 5}, "percent_of_heat_by_branch": {"1": 19, "2": 29, "3": 20, "4": 6, "5": 6, "6": 1, "7 to 84": 18}, "modes_that_carry_the_most_heat": [{"branch": 3, "at": "q = (0, 0, 1/9)", "equivalent_wavevectors": 2, "frequency_cm-1": 70, "speed_km_per_s": 8.8, "lifetime_ps": 47, "percent_of_heat": 7.6}, {"branch": 2, "at": "q = (0, 1/7, 1/9)", "equivalent_wavevectors": 4, "frequency_cm-1": 53, "speed_km_per_s": 4.6, "lifetime_ps": 64, "percent_of_heat": 5.4}, {"branch": 2, "at": "q = (1/3, 0, 1/9)", "equivalent_wavevectors": 4, "frequency_cm-1": 61, "speed_km_per_s": 4.3, "lifetime_ps": 47, "percent_of_heat": 4.4}, {"branch": 3, "at": "q = (0, 1/7, 0)", "equivalent_wavevectors": 2, "frequency_cm-1": 61, "speed_km_per_s": 7.4, "lifetime_ps": 29, "percent_of_heat": 3.5}, {"branch": 3, "at": "q = (1/3, 0, 0)", "equivalent_wavevectors": 2, "frequency_cm-1": 76, "speed_km_per_s": 6.5, "lifetime_ps": 17, "percent_of_heat": 2.5}, {"branch": 2, "at": "q = (1/3, 1/7, 1/9)", "equivalent_wavevectors": 8, "frequency_cm-1": 70, "speed_km_per_s": 4.2, "lifetime_ps": 16, "percent_of_heat": 2.3}, {"branch": 3, "at": "q = (0, 1/7, 1/9)", "equivalent_wavevectors": 4, "frequency_cm-1": 90, "speed_km_per_s": 7.9, "lifetime_ps": 9.4, "percent_of_heat": 2.3}, {"branch": 1, "at": "q = (1/3, 1/7, 1/9)", "equivalent_wavevectors": 8, "frequency_cm-1": 66, "speed_km_per_s": 4.1, "lifetime_ps": 14, "percent_of_heat": 2.0}], "heat_capacity_weighted_anharmonic_linewidth_percent_of_frequency": 1.2, "cubic_forces_at_classical_thermal_displacements_percent_of_harmonic": 13, "four_phonon_percent_of_heat_carrying_phonons_scattering": 3, "tunnelling_percent_of_conductivity": 4}, "structure": {"cell": {"a": 10.207, "b": 5.944, "c": 4.739}, "sites": [["Mg", "4c", 0.2246, 0.25, 0.4883], ["Ni", "4a", 0, 0, 0], ["Si", "4c", 0.407, 0.25, 0.9243], ["O", "4c", 0.0551, 0.25, 0.7188], ["O", "4c", 0.4065, 0.25, 0.266], ["O", "8d", 0.1627, 0.5319, 0.2754]], "relaxed_in": "r²SCAN+U (U = 2.4 eV on Ni)", "starting_structure": "a calculated one from the Open Quantum Materials Database"}, "ground_state": {"method": "r²SCAN+U", "program": "dft", "energy_above_hull_meV_per_atom": 0, "magnetic_order": "antiferromagnetic"}, "notes_on_the_results": {"notes": ["The forces are those of the antiferromagnetic state that was calculated, at 0 K. Its spins then have less symmetry than the crystal, so the fit averages the force constants over their domains, and misses the harmonic forces by 0.3%. Heat that the spins carry is left out, and so is their scattering of phonons. That scattering would lower the lattice's part, above all where the spins are disordered. In our test at 300 K, MnF₂, MnO and MnTe, and NiO and Fe₂O₃ with a U, came out at 0.7 to 1.4 times their measured conductivities, but Cr₂O₃ at 3.4 times.", "The conductivity would be 3% higher without four-phonon scattering, and unchanged in the relaxation-time approximation.", "Our own correction for the longest sound waves, which phono3py's mesh samples poorly, gives 15% of the conductivity.", "The grains' walls are taken to scatter every phonon. The conductivity in grains includes 0.44 W/(m K) of tunnelling, which was calculated again with the walls' scattering added to the modes' widths. The values by axis within one grain include tunnelling.", "Tunnelling isn't calculated again for the mean values without four-phonon scattering and with one isotope of each element, but is held at 0.44 W/(m K).", "By the fitted force constants, the lowest optical mode at Γ is 91 cm⁻¹, moving the atoms mostly along b, with 48% of its kinetic energy on Ni, 31% on O (14% on O3 and 10% on O1) and 15% on Si; and the lowest mode of the waves that double the cell, at q = (1/2, 0, 0), is 62 cm⁻¹, moving the atoms mostly along b, with 38% of its kinetic energy on Ni, 35% on O (17% on O3), 16% on Si and 11% on Mg. A mode can be low because its atoms are heavy, so these shares needn't show which atom is held most loosely.", "A separate calculation of its harmonic spectrum, by frozen waves, found no imaginary mode at its own wavevectors."]}, "run_times": {"this_property": ["Drawing of randomly displaced supercells: 5 s on 4 vCPUs (AMD EPYC).", "r²SCAN+U single point, 30 runs (spin-polarised): from 34 s (168 atoms, 2 k-points) to 2.8 min (280 atoms, 4 k-points) on 16 vCPUs, summing to 43 min.", "PBEsol+U single point (56 atoms, 16 k-points, spin-polarised): 39 s on 4 vCPUs (AMD EPYC).", "PBEsol+U single point (56 atoms, 72 k-points, spin-polarised): 32 s on 16 vCPUs (AMD EPYC).", "PBEsol+U relaxation (56 atoms, 16 k-points, spin-polarised, 5 steps): 21 s on 16 vCPUs (AMD EPYC).", "PBEsol+U single point with band energies, 2 runs (56 atoms, 72 k-points, spin-polarised): 31 s (bands at 4 k-points) and 1.9 min (bands at 54 k-points) on 16 vCPUs (AMD EPYC).", "PBEsol+U DFPT permittivity and Born charges with their ground state (56 atoms, 16 k-points, further k-points of its own for the field's response, spin-polarised): 54 s on 16 vCPUs (AMD EPYC).", "phono3py and FourPhonon, phonon Boltzmann transport with three-phonon scattering and randomly sampled four-phonon processes, after a fit of force constants to given forces (28 atoms, 189 three-phonon q-points): 5.9 min on 16 vCPUs (AMD EPYC).", "Together these used 14 vCPU-hours."]}}